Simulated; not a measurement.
{"reaction": "[Ta(O₂)₂(OH)₂(H₂O)]⁻ + H₂O₂ ⇌ [Ta(O₂)₃(H₂O)₂]⁻ + H₂O", "what": "Exchange of hydroxide, oxide or water for H₂O₂, to give Ta(V) with 3 × peroxide, at a net charge of −1", "ligand": {"name": "peroxide", "as_a_neutral_molecule": "H₂O₂", "SMILES_without_its_movable_protons,_and_with_its_donors_numbered": "[O-:1][O-:2]"}, "about": "An equilibrium in water at 25 °C and infinite dilution, of the sort that decides what wet etches, cleans and polishes dissolve and keep in solution. A complex here has one central atom, and is given in its lowest form found, with whatever number of bound waters that has. Ions and ligands are crossed to fill series, so many of these species would really precipitate, polymerise or react further, or form too slowly to be seen, and none of that is considered.", "series": ["Exchange of hydroxide, oxide or water for H₂O₂, to give M(V) with 3 × peroxide, at a net charge of −1", "Exchange of hydroxide, oxide or water for L, with a charge of 0, to give Ta(V) with 3 × L, at a net charge of −1", "Exchange of hydroxide, oxide or water for H₂O₂, to give Ta(V) with n × peroxide, at a net charge of −1", "Exchange of hydroxide, oxide or water for H₂O₂, to give Ta(V) with 3 × peroxide, at a net charge of q"], "method": {"solvent": "There are two models of the water, both inside a continuum. The fuller one gives each solute 12 explicit outer waters, beyond any that are bound to its centre. The other has no outer waters. The continuum has no hydrogen bonds, and hydrates small or highly charged ions too weakly, so without outer waters a reaction that neutralises charge is often too favourable by many powers of ten.", "structures": "The learned potential OrbMol-v2, with a cheap continuum and corrections from DFT, searched the number of bound waters, the donors, the protons' places, the shape and the conformation. The lowest forms were then relaxed in B3LYP-D4 by PySCF, in C-PCM water with SMD's radii, with def2-SVP on H to F, def2-TZVP on heavier atoms (less the main groups' f functions), and diffuse functions on N, chalcogens and halogens. They were ranked by their free energy in ωB97M-V, the main method, less 8 kJ/mol for each bound water, which is our estimate of its gain from outer waters. The lowest was given outer waters, as were any close second and any likely form with one or two more bound waters, which may last only among outer ones. The lowest of those was then taken, by that method and the potential's vibrations, or by DFT's own where those were in doubt. It's used in every method. The model with no outer waters uses the form from which that cluster was begun, which needn't be its own lowest. Except under its clusters, a species is described below as it is with no outer waters.", "outer_waters": "The learned potential searched about 250 arrangements of the outer waters on that form, and B3LYP-D4 relaxed the whole of the likeliest cluster in which the solute keeps its protons and ligands. Its vibrations are from one-sided differences of DFT's forces, less the potential's estimate of their anharmonic error. A solute X has the chemical potential of X(H₂O)₁₂, less that of (H₂O)₁₂ at a twelfth of the liquid's concentration. One minimum so stands for the liquid's many arrangements. Bound waters may come off as it relaxes, which leaves more than 12 outer ones, and those further ones are subtracted at water's own chemical potential. The solute's conformation isn't searched again among the waters, so it may keep an inner hydrogen bond that they would really open. A free ligand, or an ion with only water's ligands, usually has the mean of two or three independent searches. Any CCSD(T) value with outer waters is ωB97M-V's, plus what CCSD(T) changes in the reaction without them, in which each proton is for this counted as H₃O⁺ less H₂O. There is none if a species has another form among the waters.", "free_energies": "All methods share the terms for nuclear motion: a rigid rotor with B3LYP-D4's unscaled harmonic vibrations, from differences of its forces, with Grimme's free-rotor entropy for modes under about 100 cm⁻¹. Small imaginary wavenumbers, which waters' nearly free turns often give, count as real. The terms include the spin's multiplicity and the symmetry number, which for a complex and its clusters is that of its donors on the nearest ideal polyhedron, halved if it's chiral and its ligand isn't. A linear complex has the whole molecule's, if that is larger. Other forms, conformers and orbital degeneracy aren't counted. Solutes are at 1 mol/L, and water is the pure liquid.", "stand_ins": "So it searched again, with a closed-shell element standing in for the centre, for the forms and outer waters of [Ta(O₂)₂(OH)₂(H₂O)]⁻, and for the forms and outer waters of [Ta(O₂)₃(H₂O)₂]⁻. DFT relaxed both results with the real element, and the second was taken if it was clearly lower or a new form.", "energies": "Final energies are single points by PySCF, in the def2-TZVPD basis with density fitting, in SMD's continuum of water at 25 °C, with SMD18's radii for Br and I and at least 2 Å for each metal. Elements past Kr have def2's scalar-relativistic core potentials, and there is no other relativity, no spin–orbit coupling and no counterpoise correction. The second continuum is C-PCM, with 1.2 times the van der Waals radii (1.32 Å for H, and at least 2.4 Å for metals) and no surface tensions. The values in a vacuum are on the same structures. There most ions with two or more negative charges don't bind their last electrons, which only the basis holds in. CCSD(T) is a composite estimate of its basis limit in a vacuum, with ωB97M-V's solvation energy added: Hartree–Fock in quadruple zeta, MP2's correlation extrapolated from triple and quadruple zeta (both by PySCF), and Psi4's DLPNO-CCSD(T) less its local MP2 in triple zeta, with its normal cut-offs, but for a tight one on pairs and looser ones on triples. The bases are jun-cc-pV(n+d)Z for H, B to F and Al to Cl, cc-pwCVnZ for the d block, and aug-cc-pwCVnZ less its highest diffuse shell for the heavier p block, with core potentials from Cu on. The d block's outer cores and the heavier p block's d shells are correlated, and other cores are frozen. On 14 small reactions of ours, the local approximation was 0.014 eV (0.6% of their mean size) from canonical CCSD(T) on average, and at most 0.04 eV (3%), and bound every complex a little too weakly. The local approximation can err more for a metal's oxo ions than for other species. On seven such reactions it was within 0.04 eV of canonical CCSD(T) for four, and off by 1.0, 2.2 and 2.3 powers of ten for the rest, the last being for HMnO₄'s pKa with no outer waters, which it puts at −2.0 against the canonical −4.3 (about 50% off).", "water": "With outer waters, a water molecule's chemical potential is the step from (H₂O)₁₂ to (H₂O)₁₃, by the means of about 16 searches of each. Without them, it's that of one molecule in the continuum, at 55.34 mol/L.", "properties": "Charges, spins and Wiberg's bond orders are of ωB97M-V's orbitals in SMD, in intrinsic atomic orbitals that are built on the free atoms' Hartree–Fock orbitals. The frontier levels are that calculation's too, where the lowest empty one is often a diffuse state, and the dipole is about the centre of mass.", "tests": "Of 464 species that were searched again with twice the starts, 13 came out over 14 kJ/mol lower with outer waters, which is 2.5 powers of ten in a constant, and 13 as much higher. The largest fall was 25 kJ/mol. Of 925 searches of outer waters on ions that had several, 1 ended over 25 kJ/mol above their middle one, or the lower of two. Such a stray is left out, but wouldn't be noticed in a complex with a ligand, which nearly always has only one. In 189 reactions with no outer waters, ωB97M-V/def2-QZVPPD was 2.9 kJ/mol from the main method on average (4.2% of their free energies' mean size). In 189 reactions with no outer waters, ωB97M-V by Psi4 was 0.9 kJ/mol from the main method on average (1.3% of their free energies' mean size).", "runs": "The runs below include those on rival forms, whose warnings needn't apply to the forms that are used."}, "results": [{"model": "with 12 outer waters", "equation": "[Ta(O₂)₂(OH)₂(H₂O)]⁻ + H₂O₂ ⇌ [Ta(O₂)₃(H₂O)₂]⁻ + H₂O", "known_error": "We found too few measured constants of this sort to check it. As a rough guide, this is the check of our binding constants. Against 553 binding constants that were measured, or follow from measured constants, ωB97M-V's values with 12 outer waters were 2.5 powers of ten off on average (50% of their mean size), with a mean error of +1.8.", "scatter": "Independent searches of one solute's outer waters scatter by about 6 kJ/mol, which here is a standard deviation of about 1.5 in the value.", "log₁₀ K of exchange": {"ωB97M-V": 3.2, "PBE0-D3(BJ)": 4.1, "r²SCAN-D4": 4.4, "CCSD(T)": 5.6}, "agreement": "The 4 methods agree in sign, and span 2.4, or 75% of ωB97M-V's value. They share the structures and the model of the water, whose errors aren't in that spread."}, {"model": "with no outer waters", "equation": "[Ta(O₂)₂(OH)₂(H₂O)]⁻ + H₂O₂ ⇌ [Ta(O₂)₃(H₂O)₂]⁻ + H₂O", "known_error": "We found too few measured constants of this sort to check it. As a rough guide, this is the check of our binding constants. Against 553 binding constants that were measured, or follow from measured constants, ωB97M-V's values with no outer waters were 9.3 powers of ten off on average (185% of their mean size), with a mean error of +9.3.", "log₁₀ K of exchange": {"ωB97M-V": -1.2, "PBE0-D3(BJ)": -1.7, "r²SCAN-D4": -0.2, "LC-ωPBE-D3(BJ)": -2.1, "CCSD(T)": 1.2}, "agreement": "The 5 methods differ in sign, and span 3.3, or 275% of ωB97M-V's value. They share the structures and the model of the water, whose errors aren't in that spread.", "in_another_continuum": {"ωB97M-V in C-PCM": -3.3}}], "free_energy's_parts_kJ_per_mol": {"ωB97M-V energy in a vacuum": 83.6, "ωB97M-V SMD solvation": -95.0, "B3LYP-D4 nuclear motion, with spin and symmetry": 18.5, "total with no outer waters": 7.0, "ωB97M-V change to the model with outer waters": -25.2, "total with 12 outer waters": -18.2}, "species": [{"species": "[Ta(O₂)₂(OH)₂(H₂O)]⁻", "spin": "singlet", "coordination_number": 7, "shape": "distorted pentagonal bipyramidal", "opposite_each_other": ["H₂O and OH", "O of O₂ and O of O₂"], "bonds_to_the_centre": [{"donor": "O of O₂", "B3LYP-D4_lengths_Å": [1.994, 2.0, 2.012, 2.015], "ωB97M-V_bond_orders": [0.69, 0.68, 0.65, 0.65]}, {"donor": "OH", "B3LYP-D4_lengths_Å": [1.936, 1.997], "ωB97M-V_bond_orders": [0.9, 0.73]}, {"donor": "H₂O", "B3LYP-D4_lengths_Å": [2.343], "ωB97M-V_bond_orders": [0.25]}], "ωB97M-V_charges_e": {"Ta": 1.92, "O₂, on average": -1.09, "OH, on average": -0.45, "H₂O": 0.16}, "most_positive_proton": {"on": "O", "ωB97M-V_charge_e": 0.435, "B3LYP-D4_bond_length_Å": 0.971}, "ωB97M-V_levels_eV": {"highest filled": -9.11, "lowest empty": 0.859}, "ωB97M-V_dipole_D": 7.53, "ωB97M-V_SMD_solvation_energy_kJ_per_mol": -337.9, "CCSD_T1_diagnostic": 0.0203, "B3LYP-D4_zero_point_energy_kJ_per_mol": 158.7, "symmetry_number": 1, "searched": {"relaxations by the learned potential": 1056, "constitutions ranked by DFT": 129, "forms that DFT began to relax": 29}, "other_forms": [{"form": "[Ta(O₂)₂(OH)₂(H₂O)₂]⁻", "spin": "singlet", "shape": "dodecahedral", "donors": {"O of O₂": 4, "H₂O": 2, "OH": 2}, "free_energy_above_it_with_no_outer_waters_kJ_per_mol": {"ωB97M-V": 23.4, "PBE0-D3(BJ)": 28.6, "r²SCAN-D4": 22.1, "LC-ωPBE-D3(BJ)": 28.0}}, {"form": "[Ta(O₂)₂(OH)₂]⁻", "spin": "singlet", "shape": "trigonal prismatic", "donors": {"O of O₂": 4, "OH": 2}, "free_energy_above_it_with_no_outer_waters_kJ_per_mol": {"ωB97M-V": 9.3, "PBE0-D3(BJ)": 1.1, "r²SCAN-D4": 8.3, "LC-ωPBE-D3(BJ)": 6.1}}], "its_clusters_with_outer_waters": [{"hydrogen_bonds_given_to_the_outer_waters": 4, "hydrogen_bonds_taken_from_them": 7, "ωB97M-V_charge_on_them_e": -0.16, "B3LYP-D4_bonds_to_the_centre_Å": {"O of O₂": [1.995, 2.011, 2.025, 2.03], "OH": [1.945, 2.006], "H₂O": [2.229]}, "ωB97M-V_chemical_potential_less_that_with_no_outer_waters_kJ_per_mol": -11.6}]}, {"species": "H₂O₂", "spin": "singlet", "the_ligands'_movable_protons_are_on": {"O": 2}, "most_positive_proton": {"on": "O", "ωB97M-V_charge_e": 0.427, "B3LYP-D4_bond_length_Å": 0.975}, "ωB97M-V_most_negative_donor's_charge_e": -0.43, "ωB97M-V_levels_eV": {"highest filled": -11.226, "lowest empty": 1.436}, "ωB97M-V_dipole_D": 2.77, "ωB97M-V_SMD_solvation_energy_kJ_per_mol": -37.8, "CCSD_T1_diagnostic": 0.012, "B3LYP-D4_zero_point_energy_kJ_per_mol": 68.7, "symmetry_number": 2, "searched": {"relaxations by the learned potential": 88, "constitutions ranked by DFT": 1, "forms that DFT began to relax": 1}, "its_clusters_with_outer_waters": [{"hydrogen_bonds_given_to_the_outer_waters": 2, "hydrogen_bonds_taken_from_them": 3, "ωB97M-V_charge_on_them_e": 0.06, "ωB97M-V_chemical_potential_less_that_with_no_outer_waters_kJ_per_mol": 17.4}, {"hydrogen_bonds_given_to_the_outer_waters": 2, "hydrogen_bonds_taken_from_them": 3, "ωB97M-V_charge_on_them_e": 0.05, "ωB97M-V_chemical_potential_less_that_with_no_outer_waters_kJ_per_mol": 14.0}, {"hydrogen_bonds_given_to_the_outer_waters": 2, "hydrogen_bonds_taken_from_them": 3, "ωB97M-V_charge_on_them_e": 0.04, "ωB97M-V_chemical_potential_less_that_with_no_outer_waters_kJ_per_mol": 11.1}]}, {"species": "[Ta(O₂)₃(H₂O)₂]⁻", "spin": "singlet", "coordination_number": 8, "shape": "distorted dodecahedral", "bonds_to_the_centre": [{"donor": "O of O₂", "B3LYP-D4_lengths_Å": [1.993, 2.002, 2.006, 2.007, 2.012, 2.013], "ωB97M-V_bond_orders": [0.7, 0.67, 0.67, 0.67, 0.64, 0.64]}, {"donor": "H₂O", "B3LYP-D4_lengths_Å": [2.243, 2.334], "ωB97M-V_bond_orders": [0.32, 0.27]}], "ωB97M-V_charges_e": {"Ta": 1.89, "O₂, on average": -1.09, "H₂O, on average": 0.19}, "most_positive_proton": {"on": "O", "ωB97M-V_charge_e": 0.446, "B3LYP-D4_bond_length_Å": 0.972}, "ωB97M-V_levels_eV": {"highest filled": -8.852, "lowest empty": 0.73}, "ωB97M-V_dipole_D": 16.03, "ωB97M-V_SMD_solvation_energy_kJ_per_mol": -439.9, "CCSD_T1_diagnostic": 0.0201, "B3LYP-D4_zero_point_energy_kJ_per_mol": 172.7, "symmetry_number": 1, "searched": {"relaxations by the learned potential": 1320, "constitutions ranked by DFT": 137, "forms that DFT began to relax": 32}, "other_forms": [{"form": "[Ta(HO₂)(O₂)₂(OH)(H₂O)]⁻", "spin": "singlet", "shape": "dodecahedral", "donors": {"O of O₂": 4, "O of HO₂": 1, "OH of HO₂": 1, "OH": 1, "H₂O": 1}, "the_ligands'_movable_protons_are_on": {"O, bound to the centre": 1}, "free_energy_above_it_with_no_outer_waters_kJ_per_mol": {"ωB97M-V": 1.0, "PBE0-D3(BJ)": -0.5, "r²SCAN-D4": -0.1, "LC-ωPBE-D3(BJ)": 0.3}}, {"form": "[Ta(H₂O₂)(O₂)₂(OH)₂]⁻", "spin": "singlet", "shape": "pentagonal bipyramidal", "donors": {"O of O₂": 4, "OH of H₂O₂": 1, "OH": 2}, "the_ligands'_movable_protons_are_on": {"O, bound to the centre": 1, "O": 1}, "free_energy_above_it_with_no_outer_waters_kJ_per_mol": {"ωB97M-V": 7.5, "PBE0-D3(BJ)": 2.8, "r²SCAN-D4": 8.7, "LC-ωPBE-D3(BJ)": 4.3}}], "B3LYP-D4_harmonic_wavenumbers_cm⁻¹": "109 117 131 143 161 168 190 198 209 213 239 241 284 342 388 433 490 496 506 508 550 556 614 672 867 876 903 1572 1588 3733 3747 3806 3826", "B3LYP-D4_atoms_Å": "Ta 0.000 0.000 0.000; O 0.842 -0.939 1.561; O 1.078 0.538 1.613; O -0.082 0.733 -1.865; O 0.412 1.757 -0.891; O -1.639 0.790 0.815; O -1.906 -0.561 0.246; O 2.156 -0.429 -0.782; O -0.106 -2.037 -0.932; H 2.592 -1.224 -0.431; H 2.265 -0.459 -1.746; H 0.541 -2.252 -1.626; H -0.977 -2.299 -1.276", "forms_compared_with_outer_waters": {"about": "Each is from its own search, and as DFT left it. Their free energies are by ωB97M-V and the learned potential's vibrations, and are unsure by about 10 kJ/mol. ", "forms": [{"form": "[Ta(O₂)₃(H₂O)₂]⁻", "spin": "singlet", "shape": "dodecahedral", "donors": {"O of O₂": 6, "H₂O": 2}, "free_energy_kJ_per_mol": 0}, {"form": "[Ta(HO₂)(O₂)₂(OH)(H₂O)]⁻", "spin": "singlet", "shape": "dodecahedral", "donors": {"O of O₂": 4, "O of HO₂": 1, "OH of HO₂": 1, "OH": 1, "H₂O": 1}, "the_ligands'_movable_protons_are_on": {"O, bound to the centre": 1}, "free_energy_kJ_per_mol": 17}]}, "its_clusters_with_outer_waters": [{"hydrogen_bonds_given_to_the_outer_waters": 4, "hydrogen_bonds_taken_from_them": 7, "ωB97M-V_charge_on_them_e": -0.15, "B3LYP-D4_bonds_to_the_centre_Å": {"O of O₂": [1.991, 2.003, 2.019, 2.033, 2.035, 2.038], "H₂O": [2.172, 2.27]}, "ωB97M-V_chemical_potential_less_that_with_no_outer_waters_kJ_per_mol": -31.8}], "the_first_cluster's_B3LYP-D4_atoms_Å": "Ta 0.000 0.000 0.000; O 0.833 -0.898 1.605; O 1.138 0.553 1.597; O -0.260 0.824 -1.840; O 0.401 1.775 -0.910; O -1.553 0.886 0.875; O -1.914 -0.461 0.371; O 2.051 -0.449 -0.861; O -0.188 -1.965 -0.906; H 2.299 -1.404 -0.833; H 2.159 -0.172 -1.807; H 0.613 -2.544 -0.865; H -0.998 -2.552 -0.752; O -2.228 -3.536 -0.529; H -2.100 -3.908 0.384; H -2.190 -4.297 -1.128; O 5.148 -0.786 1.129; H 4.662 0.080 1.092; H 5.398 -0.972 0.211; O -2.533 -1.783 2.731; H -2.279 -1.298 1.912; H -1.985 -1.398 3.456; O -1.858 -4.289 2.045; H -2.065 -3.375 2.387; H -0.913 -4.415 2.217; O 2.225 -3.152 -0.618; H 2.784 -3.741 -1.146; H 2.620 -3.100 0.296; O -1.224 3.957 -0.605; H -0.648 3.163 -0.715; H -0.838 4.621 -1.195; O 1.911 0.441 -3.421; H 1.005 0.621 -3.069; H 1.795 -0.273 -4.066; O 3.686 1.509 1.189; H 2.804 1.107 1.373; H 3.559 1.931 0.308; O 3.066 -2.489 1.836; H 2.294 -1.874 1.841; H 3.835 -1.911 1.612; O -1.060 -0.759 4.832; H -0.630 0.078 4.519; H -0.324 -1.356 5.035; O 0.031 1.541 3.851; H 0.447 1.217 3.009; H 0.769 1.875 4.383; O 2.981 2.650 -1.286; H 2.058 2.299 -1.240; H 3.377 2.174 -2.031"}], "run_times": ["a search by a learned potential (OrbMol-v2, with a cheap continuum), with single points by B3LYP-D4 in C-PCM water in PySCF, 3 runs (3 to 18 atoms): 18 to 179 s each on 8 vCPUs (AMD EPYC, Intel Xeon).", "relaxation of the likeliest forms by B3LYP-D4 in C-PCM water, in PySCF, 12 runs (12 to 16 atoms): 140 to 553 s each on 8 vCPUs (AMD EPYC, Intel Xeon).", "a search by a learned potential (OrbMol-v2, with a cheap continuum), with single points and forces by B3LYP-D4 in C-PCM water in PySCF, 2 runs (18 atoms): 356 to 568 s each on 8 vCPUs (AMD EPYC).", "a search by a learned potential (OrbMol-v2, with a cheap continuum and a closed-shell stand-in for the centre), with single points by B3LYP-D4 in C-PCM water in PySCF (18 atoms): 184 s on 8 vCPUs (AMD EPYC).", "a search by a learned potential (OrbMol-v2, with a cheap continuum and a closed-shell stand-in for the centre), with single points and forces by B3LYP-D4 in C-PCM water in PySCF, 2 runs (18 atoms): 188 to 659 s each on 8 vCPUs (AMD EPYC).", "relaxation of the likeliest forms by B3LYP-D4 in C-PCM water, in PySCF, 2 runs (3 to 4 atoms): 17 to 22 s each on 4 vCPUs (AMD EPYC).", "vibrations by B3LYP-D4 in C-PCM water, in PySCF, 3 runs (3 to 9 atoms): 5 to 198 s each on 4 vCPUs (AMD EPYC).", "def2-TZVPD single points in PySCF, in four functionals in SMD water, and in ωB97M-V also in C-PCM and a vacuum, 28 runs (3 to 16 atoms): 11 to 505 s each on 4 vCPUs (AMD EPYC, Intel Xeon).", "vibrations by B3LYP-D4 in C-PCM water, in PySCF, 5 runs (12 to 15 atoms): 129 to 261 s each on 16 vCPUs (AMD EPYC).", "a search of outer waters by a learned potential (OrbMol-v2, with a cheap continuum), 6 runs (40 to 49 atoms): 520 to 928 s each on 32 vCPUs (AMD EPYC, Intel Xeon).", "relaxation with outer waters by B3LYP-D4 in C-PCM water, in PySCF, 9 runs (40 to 49 atoms): 251 to 1,418 s each on 16 vCPUs (AMD EPYC, Intel Xeon).", "a search of outer waters by a learned potential (OrbMol-v2, with a cheap continuum), with a closed-shell stand-in for the centre, 3 runs (48 to 49 atoms): 1,317 to 1,834 s each on 32 vCPUs (AMD EPYC).", "vibrations with outer waters by B3LYP-D4 in C-PCM water, in PySCF, 7 runs (40 to 49 atoms): 796 to 1,646 s each on 32 vCPUs (AMD EPYC).", "def2-TZVPD single points in PySCF, in three functionals in SMD water, 3 runs (48 to 49 atoms): 1,060 to 1,235 s each on 16 vCPUs (AMD EPYC, Intel Xeon).", "def2-TZVPD single points in PySCF, in three functionals in SMD water, 3 runs (40 atoms): 822 to 1,223 s each on 8 vCPUs (AMD EPYC).", "a search by a learned potential (OrbMol-v2, with a cheap continuum), with single points by B3LYP-D4 in C-PCM water in PySCF (19 atoms): 267 s on 16 vCPUs (AMD EPYC).", "a search by a learned potential (OrbMol-v2, with a cheap continuum), with single points and forces by B3LYP-D4 in C-PCM water in PySCF, 2 runs (19 atoms): 311 to 396 s each on 16 vCPUs (AMD EPYC).", "a search by a learned potential (OrbMol-v2, with a cheap continuum and a closed-shell stand-in for the centre), with single points by B3LYP-D4 in C-PCM water in PySCF (19 atoms): 92 s on 16 vCPUs (Intel Xeon).", "a search by a learned potential (OrbMol-v2, with a cheap continuum and a closed-shell stand-in for the centre), with single points and forces by B3LYP-D4 in C-PCM water in PySCF, 2 runs (19 atoms): 226 to 475 s each on 16 vCPUs (AMD EPYC, Intel Xeon)."]}